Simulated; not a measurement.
{"material": "amorphous Ta₄₀Si₃₉Hf₂₁ oxide", "family": "amorphous high-κ oxides", "design": {"base": "Hf", "second": "Si", "second_percent": 39, "third": "Ta", "third_percent": 40, "fourth": null, "fourth_percent": 0, "nitrogen": 0}, "nominal_atomic_percent": {"Hf": 6.56, "O": 68.75, "Si": 12.19, "Ta": 12.5}, "method": "One cell of this glass, which learned potentials quenched from the melt and DFT then relaxed. One cell's values scatter about the glass's. Springs kept the hot anions from pairing. So fast a quench leaves more disorder than a real glass has, and the composition may really crystallise or unmix. VASP then calculated the cells in r²SCAN+rVV10 at one k-point, without spin. A cell counts as relaxed if no force is over 0.15 eV/Å. A learned potential proposes how the ions follow a strain or a field, and directions in which it slides are pinned. That can leave one cell's modulus a fifth too high. The moduli are Voigt's averages, an upper bound. Neighbours are counted within 1.32 times the cation's usual distance to its three nearest anions, and their means are over the cations. The mean bond length averages each kind of bond's median. The formation energy is from the elements' crystals and molecules, whose runs had their own cutoff and k-meshes, with no correction. The electrons' responses are plain r²SCAN's. The spectrum is of independent electrons on a finer mesh, with the empty bands raised by HSE06's shift. Tauc's line is fitted where α is 30,000 to 200,000 per cm, and no gap is given where it ends well below the cells' lowest transitions. The index is at 633 nm, from ε∞ in a finite field, with that spectrum's dispersion.", "check_against_measurements": {"summary": "Against measurements on dense films and bulk glasses of oxides and oxynitrides, this method's mean error, and its root-mean-square error in a change, were: density 1% low and 5% (45 cases); Young's modulus 18% low and 21% (29 cases); index 1% high and 3% (34 cases); dielectric constant κ 3% low and 37% (76 cases); Tauc gap 13% low and 23% (31 cases, and 1 with no value). Over amorphous materials of all sorts, they were 1% high and 2% for 50 bond lengths, and 1% high and 13% for 53 coordination numbers. No formation energy or thermal conductivity was compared.", "properties": {"density": {"bar": "met", "least_change_taken_as_resolved": "12%"}, "Young's modulus": {"bar": "missed, with an error in a change of 21% (23% among films), against a bar of 11% and 64% for predicting no change", "least_change_taken_as_resolved": "26%"}, "refractive index": {"bar": "missed, with an error in a change of 4.1% among films, against a bar of 3.5% and 19% for predicting no change", "least_change_taken_as_resolved": "7%"}, "dielectric constant κ": {"bar": "missed, with an error in a change of 37% (45% among films), against a bar of 15% and 90% for predicting no change", "least_change_taken_as_resolved": "57%"}, "Tauc gap": {"bar": "missed, with an error in a change of 23%, against a bar of 9% and 39% for predicting no change", "least_change_taken_as_resolved": "26%"}, "mean bond length": {"bar": "missed, with an error in a change of 2.7% among films, against a bar of 2% and 22% for predicting no change", "least_change_taken_as_resolved": "4%"}, "mean coordination number": {"bar": "missed, with an error in a change of 13% (15% among films), against a bar of 10% and 69% for predicting no change", "least_change_taken_as_resolved": "17%"}}}, "atoms_in_the_cell": {"Hf": 7, "O": 68, "Si": 12, "Ta": 12}, "density_g_per_cm3": 5.634, "youngs_modulus_gpa": 88.578, "mean_coordination": 5.097, "mean_bond_length_angstrom": 1.888, "formation_energy_ev_per_atom": -3.146, "static_dielectric_constant": 9.722, "refractive_index": 1.826, "tauc_gap_ev": 5.062, "bulk_modulus_gpa": 63.234, "shear_modulus_gpa": 34.969, "electronic_dielectric_constant": 3.237, "hse06_gap_between_levels_at_gamma_ev": 4.693, "failures": [], "structure_from_the_learned_potential": {"cubic_cell_side_angstrom": 11.353, "positions_angstrom": {"Hf": [[10.49, 10.366, 5.252], [5.455, 10.526, 11.125], [3.521, 9.86, 2.412], [2.269, 0.819, 0.549], [10.433, 1.975, 2.357], [5.716, 9.119, 8.256], [2.706, 10.905, 8.544]], "O": [[7.962, 2.839, 0.3], [8.176, 4.672, 9.755], [6.255, 10.107, 6.691], [8.663, 9.8, 5.583], [7.268, 7.737, 2.241], [2.47, 6.965, 10.328], [10.65, 1.436, 8.754], [6.751, 3.394, 5.0], [5.809, 3.085, 10.095], [0.422, 6.24, 5.46], [9.198, 2.43, 3.986], [6.551, 5.462, 7.569], [6.511, 5.642, 3.579], [3.988, 0.257, 3.375], [7.589, 8.334, 8.373], [4.186, 3.507, 7.877], [1.702, 7.409, 3.512], [7.945, 10.283, 2.067], [2.185, 9.046, 8.719], [3.574, 4.65, 0.056], [0.623, 3.608, 6.903], [6.948, 10.136, 9.848], [2.831, 2.276, 2.102], [9.811, 6.226, 11.277], [10.938, 8.589, 4.595], [9.448, 0.893, 6.416], [10.167, 3.784, 1.625], [3.597, 9.163, 4.255], [1.793, 8.434, 5.929], [10.569, 3.712, 10.291], [2.793, 2.431, 5.222], [9.913, 5.456, 7.423], [0.58, 2.033, 0.49], [4.526, 3.954, 3.599], [0.368, 8.56, 10.404], [3.528, 10.583, 0.384], [1.534, 0.491, 10.032], [6.123, 0.91, 0.254], [1.721, 10.932, 4.945], [5.512, 3.236, 1.311], [5.361, 6.184, 1.2], [3.566, 2.026, 10.887], [9.11, 8.777, 10.59], [7.146, 0.569, 5.046], [7.826, 5.337, 1.321], [11.301, 10.724, 7.096], [9.83, 0.505, 1.122], [5.501, 9.605, 1.7], [8.258, 3.091, 7.162], [3.496, 10.305, 6.769], [1.832, 11.061, 2.229], [4.914, 5.291, 5.648], [0.665, 1.842, 3.485], [4.575, 5.58, 9.455], [0.6, 7.001, 1.24], [0.699, 6.816, 8.457], [10.071, 11.203, 3.472], [6.511, 9.492, 4.135], [4.642, 7.544, 7.529], [2.317, 1.338, 7.606], [5.079, 8.228, 10.424], [2.522, 5.298, 2.229], [4.557, 10.657, 9.231], [3.18, 7.762, 1.398], [2.557, 5.264, 7.148], [9.172, 10.592, 8.615], [1.931, 3.358, 9.266], [10.256, 9.173, 1.702]], "Si": [[8.329, 9.41, 9.344], [9.537, 10.58, 2.043], [10.131, 0.247, 7.795], [2.749, 9.694, 5.512], [0.867, 7.683, 4.832], [6.741, 6.21, 2.082], [1.973, 6.814, 2.047], [6.837, 9.248, 2.588], [5.743, 4.547, 4.479], [6.405, 2.492, 0.168], [1.458, 7.858, 9.451], [7.147, 10.306, 5.387]], "Ta": [[8.21, 4.758, 7.968], [10.502, 7.903, 0.295], [4.554, 5.717, 7.448], [0.475, 5.501, 7.143], [2.358, 1.076, 3.867], [0.423, 2.365, 9.964], [2.467, 3.029, 6.986], [9.115, 4.427, 0.222], [3.792, 3.857, 1.897], [3.981, 3.532, 9.88], [4.194, 6.775, 11.093], [8.142, 2.108, 5.435]]}}, "structure_relaxed_by_dft": {"cubic_cell_side_angstrom": 11.262, "positions_angstrom": {"Hf": [[10.61, 10.672, 4.973], [5.529, 10.313, 11.185], [3.366, 9.551, 2.481], [2.352, 0.745, 0.794], [10.332, 1.704, 2.367], [5.624, 9.169, 8.166], [2.762, 10.911, 8.528]], "O": [[7.758, 2.755, 0.103], [8.165, 4.728, 9.629], [6.465, 10.001, 6.626], [8.899, 9.875, 5.538], [7.348, 7.547, 2.27], [2.606, 7.062, 9.838], [10.638, 1.217, 8.836], [6.628, 3.397, 4.935], [5.487, 2.801, 9.956], [0.542, 6.396, 5.175], [9.207, 2.457, 4.006], [6.416, 5.459, 7.374], [6.163, 5.568, 3.45], [3.861, 0.28, 3.127], [7.447, 8.155, 8.335], [4.056, 3.565, 7.827], [2.041, 7.74, 3.343], [7.587, 10.069, 1.548], [1.795, 9.25, 8.553], [3.386, 4.856, 0.08], [0.504, 3.706, 6.869], [6.966, 10.115, 9.75], [2.342, 2.32, 2.376], [9.741, 6.046, 0.008], [0.028, 8.932, 4.439], [9.34, 1.046, 6.481], [10.005, 3.501, 1.625], [4.055, 9.19, 4.332], [2.172, 8.292, 5.886], [10.524, 3.57, 10.286], [2.647, 2.491, 5.211], [9.776, 5.641, 7.124], [0.502, 1.748, 0.629], [4.386, 3.62, 3.494], [0.446, 8.354, 10.495], [3.555, 10.415, 0.545], [1.813, 0.563, 10.106], [5.878, 0.888, 0.449], [2.214, 10.835, 5.204], [5.415, 3.406, 1.224], [5.474, 6.262, 0.956], [3.315, 2.446, 0.124], [9.059, 8.573, 10.453], [7.156, 0.617, 5.002], [7.782, 5.107, 1.412], [0.025, 10.804, 6.867], [9.565, 0.495, 0.909], [5.32, 9.211, 1.803], [8.212, 3.269, 7.09], [3.888, 10.019, 6.991], [1.695, 10.806, 2.337], [4.65, 5.175, 5.501], [0.362, 1.114, 3.924], [4.596, 5.471, 9.37], [0.498, 6.854, 1.465], [0.552, 6.913, 8.258], [9.47, 11.128, 3.245], [6.818, 9.442, 4.045], [4.611, 7.5, 7.472], [2.313, 1.338, 7.548], [5.118, 8.268, 10.262], [2.512, 5.256, 2.393], [4.549, 10.656, 9.349], [3.101, 7.589, 1.164], [2.436, 5.299, 7.091], [9.202, 10.321, 8.451], [1.925, 3.263, 9.253], [9.991, 9.081, 1.681]], "Si": [[8.262, 9.243, 9.224], [9.163, 10.471, 1.778], [10.064, 0.191, 7.697], [3.188, 9.552, 5.625], [1.143, 7.847, 4.723], [6.689, 6.079, 2.017], [1.976, 6.733, 2.028], [6.769, 9.027, 2.522], [5.509, 4.404, 4.353], [6.188, 2.438, 0.161], [1.375, 7.899, 9.258], [7.356, 10.269, 5.335]], "Ta": [[8.139, 4.94, 7.841], [10.364, 7.746, 0.361], [4.488, 5.686, 7.312], [0.426, 5.637, 6.893], [2.34, 1.015, 3.948], [0.439, 2.192, 10.02], [2.335, 3.084, 6.966], [9.004, 4.243, 0.224], [3.563, 3.71, 1.795], [3.823, 3.659, 9.845], [4.192, 6.8, 10.896], [8.085, 2.19, 5.413]]}}, "run_times": ["melt and quench on the learned potential PET-MAD-S 1.6 (with VASP's single points, to correct its pressure), 5 runs (96 to 99 atoms): 6,826 to 10,394 s each on 4 vCPUs (AMD EPYC).", "r²SCAN+rVV10 relaxation in VASP, 6 runs (96 to 103 atoms): 428 to 1,414 s each on 16 vCPUs (AMD EPYC, Intel Xeon).", "r²SCAN response to a field in VASP, 4 runs (96 to 99 atoms): 1,934 to 4,274 s each on 16 vCPUs (AMD EPYC, Intel Xeon).", "r²SCAN response to a field in VASP (again, by damped steps, as the Born charges had missed their sum rule), 3 runs (96 to 99 atoms): 1,970 to 4,574 s each on 16 vCPUs (AMD EPYC, Intel Xeon).", "r²SCAN+rVV10 force constants in VASP, 4 runs (96 to 99 atoms): 623 to 1,559 s each on 16 vCPUs (AMD EPYC, Intel Xeon).", "r²SCAN+rVV10 elastic constants in VASP, 6 runs (96 to 103 atoms): 869 to 1,999 s each on 16 vCPUs (AMD EPYC).", "HSE06 levels in VASP, 4 runs (96 to 99 atoms): 191 to 237 s each on 16 vCPUs (AMD EPYC).", "r²SCAN optical spectrum in VASP, 4 runs (96 to 99 atoms): 539 to 787 s each on 16 vCPUs (AMD EPYC, Intel Xeon).", "melt and quench on the learned potential PET-MAD-S 1.6 (103 atoms): 5,336 s on 4 vCPUs (AMD EPYC)."]}